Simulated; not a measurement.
{"formula": "PbSe", "space_group": "Fm-3m", "property": "electronic permittivity and Born charges", "method": {"name": "HSE06 perturbation theory, with the ions held, on the structure from r²SCAN+rVV10", "program": "dft", "known_error": "In our tests of HSE06 on 19 crystals without moments, the electronic permittivity was typically 2% from the measured one, and at worst 35% too low."}, "notes": ["The indices and the reflectance, at normal incidence, hold well below the gap and above the vibrations, and the polarisability is by Clausius and Mossotti's relation.", "The structure's stability wasn't tested in HSE06.", "The remaining notes are on the crystal's structure and ground state.", "Without spin–orbit coupling, the gap in r²SCAN+rVV10 of a compound of Pb, Bi or Po can be far wider than the real one, as it is in PbTe and Bi₂Te₃.", "With spin–orbit coupling a gap in r²SCAN+rVV10 is usually too narrow, so it needn't be nearer the real one than the gap without."], "caution": "Some of these results are doubtful; see the notes after them.", "structure": {"cell": {"a": 6.139}, "sites": [["Pb", "4a", 0, 0, 0], ["Se", "4b", 0.5, 0.5, 0.5]], "relaxed_in": "r²SCAN+rVV10", "starting_structure": "a calculated one from the Materials Project"}, "values": {"electronic_permittivity": 16.6, "refractive_index": 4.08, "principal_refractive_indices": [4.077, 4.077, 4.077], "birefringence": 0.0, "reflectance_below_the_gap": 0.367, "electronic_polarisability_Å3_per_formula_unit": 11.6, "electronic_permittivity_tensor": [[16.6, 0, 0], [0, 16.6, 0], [0, 0, 16.6]], "born_charges_e": [{"site": "Pb", "mean": 4.82}, {"site": "Se", "mean": -4.82}]}, "measured": ["The measured electronic permittivity is 23, from the refractive index (quoted by Egerton, thesis, 1968).", "Measured: electronic permittivity 22.9 (298 K).", "Measured: electronic permittivity 22.9.", "Measured: electronic permittivity 25.2 (NaCl type, 77 K).", "Measured: refractive index 4.54 (NaCl-type, at 6000 nm).", "Measured: refractive index 4.59 (298 K, wavelengths above 3 um)."], "ground_state": {"method": "r²SCAN+rVV10", "program": "dft", "energy_above_hull_meV_per_atom": 0, "magnetic_order": "none"}, "notes_on_the_results": {"notes": ["Where the gap without exact exchange is narrow or closed, as it is here, HSE06's electronic permittivity can be far off. In our test on PbS, as HSE06 relaxed it, it was 24% too low.", "Spin–orbit coupling closes the gap in r²SCAN+rVV10, so these values, which leave it out, may be far off.", "The remaining notes are on the crystal's structure and ground state.", "The crystal's relaxation began in space group Pnma with 8 atoms in the primitive cell, and ended within 0.03 Å of the higher symmetry of space group Fm-3m.", "An estimate puts this formula's other structure higher. It rests on a stored DFT result in the DFT code's r²SCAN+rVV10."]}, "run_times": {"this_property": ["HSE06 single point (2 atoms, 5×5×5 k-mesh): 10 s on 16 vCPUs (AMD EPYC).", "HSE06 DFPT permittivity and Born charges with their ground state (2 atoms, 5×5×5 k-mesh, 8×8×8 k-mesh for the field's response in a reduced basis, 3×3×3 k-mesh for the exact exchange in that response): 97 s on 16 vCPUs (AMD EPYC).", "Together these used 29 vCPU-minutes."]}}